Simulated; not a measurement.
{"formula": "MgCo2Ge", "space_group": "Fm-3m", "property": "magnetic ordering temperature, exchange couplings and magnons", "method": {"name": "r²SCAN linear response, with a classical Monte Carlo", "program": "The DFT code and UppASD 6.0.2"}, "notes": ["The spins are turned slightly, with all the electrons free to relax, and the energy is mapped on E = −Σ J e·e over pairs of unit vectors, so a positive J favours parallel spins.", "The model leaves out anisotropy, which can hold a collinear order against a small gain.", "The Curie–Weiss temperature is much rougher than an ordering temperature, and can have the wrong sign where couplings compete.", "A coupling's neighbours are the number of such pairs that an atom of its first site has, on average.", "The remaining notes are on the crystal's structure and ground state.", "r²SCAN puts the magnetic metals Cr, Fe and Co too low in energy beside many of their compounds, so one that has been made can seem unstable, most of all where that element is among its competing phases.", "r²SCAN can give a metal moments that are too large, or that the real one lacks, and can choose the wrong order."], "caution": "Some of these results are doubtful; see the notes after them.", "structure": {"cell": {"a": 5.798}, "sites": [["Mg", "4a", 0, 0, 0], ["Co", "8c", 0.25, 0.25, 0.25], ["Ge", "4b", 0.5, 0.5, 0.5]], "relaxed_in": "r²SCAN", "starting_structure": "a calculated one from the Alexandria database"}, "values": {"neel_temperature_K": null, "mean_field_temperature_K": null, "curie_weiss_temperature_K": -782, "model_keeps_the_order": false, "magnon_bandwidth_meV": null, "mean_spins_with_what_they_induce_μB": {"Co": 0.69}, "chief_couplings": [{"pair": "Co–Co", "distance_Å": 2.9, "neighbours": 2, "spins": "parallel", "J_meV": -10.6}, {"pair": "Co–Co", "distance_Å": 2.9, "neighbours": 4, "spins": "opposed", "J_meV": -5.5}, {"pair": "Co–Co", "distance_Å": 4.1, "neighbours": 8, "spins": "opposed", "J_meV": -12.4}, {"pair": "Co–Co", "distance_Å": 4.1, "neighbours": 4, "spins": "parallel", "J_meV": -2.7}, {"pair": "Co–Co", "distance_Å": 5.02, "neighbours": 8, "spins": "parallel", "J_meV": -2.2}, {"pair": "Co–Co", "distance_Å": 5.8, "neighbours": 2, "spins": "parallel", "J_meV": 9.2}, {"pair": "Co–Co", "distance_Å": 5.8, "neighbours": 4, "spins": "parallel", "J_meV": -1.6}, {"pair": "Co–Co", "distance_Å": 6.48, "neighbours": 8, "spins": "parallel", "J_meV": -1.7}, {"pair": "Co–Co", "distance_Å": 6.48, "neighbours": 16, "spins": "opposed", "J_meV": 0.1}, {"pair": "Co–Co", "distance_Å": 8.7, "neighbours": 4, "spins": "opposed", "J_meV": -1.6}, {"pair": "Co–Co", "distance_Å": 8.7, "neighbours": 26, "spins": "62% opposed", "J_meV": 0.1}]}, "ground_state": {"method": "r²SCAN", "program": "dft", "energy_above_hull_meV_per_atom": 130, "magnetic_order": "antiferromagnetic"}, "notes_on_the_results": {"notes": ["The state that began with all its spins parallel has moments of quite other sizes, and lies 49 meV per spin above this order in r²SCAN, which is far less than in the model. So its spins don't follow the model, and none of these values can be relied on.", "In this calculation it is a metal.", "All of one atom's couplings add up to: Co +77.7 meV. In such a sum each counts as positive where it favours this order. The model fades them out between 12 and 24 Å, and each sum is of the faded ones, though the chief couplings are given whole. Pairs that the crystal's symmetry relates have different couplings in this order, which no Heisenberg model on a rigid lattice would give. One cause may be that the order strains the cell, so that the pairs' lengths differ from those listed by up to 0.24 Å. The couplings are therefore averaged, and then add up to: Co +53.9 meV. In the model, parallel spins lie 128 meV per spin above this order, with the structure held.", "In the model this order is stable against every small turn, so no spiral, canting or other order lies lower. That is for the averaged couplings. With those that were calculated, a small turn lowers this order's energy markedly, so a canted state or another order may lie lower.", "In a classical Monte Carlo (UppASD) it orders at 122 K, against 209 K in mean field. Moments this small change their size as they turn, which the model leaves out, so the temperatures may be wrong by a factor of two or more. Couplings that oppose this order cancel 64% of those that favour it. The Monte Carlo's figure is sensitive to errors in that share.", "Magnons, by UppASD's linear spin-wave theory without anisotropy: their band is 252 meV wide, and long waves travel at 140 km/s in the fastest direction. The long waves' speed in the slowest direction couldn't be settled. The higher magnons would be broadened by the electrons' spin flips. The model holds these small moments at a fixed size, so its magnons may be far off.", "Since the couplings that were calculated leave this order far from stable, neither its ordering temperatures nor its magnons count as values.", "The response is on a k-mesh of 864 points, with a smearing of 0.1 eV.", "A metal's distant couplings converge slowly. In our test on 142 metals of up to 16 atoms, by the force theorem, a k-mesh 1.5 times as fine, with the couplings faded out by 36 Å, changed the mean-field temperature by a median 1%. It changed those stiffnesses and magnon speeds that we would give as values by a median 3%, and one in ten by over 14%, and it reversed the order's stability against small turns in 9 of the metals.", "The remaining notes are on the crystal's structure and ground state.", "In its magnetic order, a distortion strains the crystal by up to 2.7%, which is averaged out in the structure that is given."]}, "run_times": {"this_property": ["r²SCAN single point (8 atoms, 150 k-points, spin-polarised, light settings): 5 s on 4 vCPUs (AMD EPYC).", "r²SCAN single point with exchange couplings (8 atoms, 864 k-points, spin-polarised): 8.8 min on 8 vCPUs (Intel Xeon).", "UppASD, classical Heisenberg Monte Carlo temperature scan with the model's ground state and spin waves (4 spins and 4,792 couplings per cell, supercells of some thousands of spins): 8.5 min on 4 vCPUs (AMD EPYC).", "Together these used 1.7 vCPU-hours."]}}